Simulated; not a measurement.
{"series": "Capture at the levels of Al_Ga–O_i in β-Ga₂O₃", "what_changes": "the charge", "about": "These values are gathered from the members' own records, and the series may have further members that aren't given here. A pair of members is compared in the methods that have both. The methods disagree on it if two put it in opposite orders, each by more than any stated margin, and it's otherwise too close to tell if one is within that margin. Signs are counted likewise. A percentage is null where the mean size is within the margin. Agreement between methods doesn't show that they're right.", "quantities": [{"quantity": "the level above the valence band, in eV", "methods_and_checks": ["DFT, in supercells of 120 to 224 sites, with the screened hybrid HSE06, r²SCAN with 1/ε∞ of exact exchange (DD-r²SCAN), the middle-range hybrid HISS and plain r²SCAN. Each has its own band edges and its own curves, along the line between the two charges' minima. A small v is a vacancy. HSE06's levels passed their lab check, missing 55 measured ones, mostly in Si, Ge and GaN, by 0.13 eV on average (10% of the gap), while HISS's and r²SCAN's failed it. HSE06's differences within a host missed by 0.14 eV, nearly their own mean size, its only three in oxides were about 0.4 eV too shallow, and no gate oxide or silicon nitride was checked."], "members": [{"member": "(+1/0)", "note": "It lies on site 2 of Ga's 2 kinds (6 O at a mean 2.00 Å in the crystal). Its own record has further notes.", "HSE06": 1.52, "DD-r²SCAN": 2.17, "HISS": 2.04}, {"member": "(0/-1)", "note": "It lies on site 2 of Ga's 2 kinds (6 O at a mean 2.00 Å in the crystal). -1 is never the stable charge. Its own record has further notes.", "HSE06": 3.53, "DD-r²SCAN": 4.13, "HISS": 4.34, "r²SCAN": 2.36}, {"member": "(-1/-2)", "note": "It lies on site 2 of Ga's 2 kinds (6 O at a mean 2.00 Å in the crystal). -1 is never the stable charge. Its own record has further notes.", "HSE06": 2.93, "DD-r²SCAN": 3.72, "HISS": 3.57, "r²SCAN": 2.14}]}, {"quantity": "the mean of the two charges' relaxation energies, in eV", "methods_and_checks": ["DFT, in supercells of 120 to 224 sites, with the screened hybrid HSE06, r²SCAN with 1/ε∞ of exact exchange (DD-r²SCAN), the middle-range hybrid HISS and plain r²SCAN. Each has its own band edges and its own curves, along the line between the two charges' minima. A small v is a vacancy. These missed their lab check: 20 in HSE06, mostly in GaN, were too large by 0.17 eV on average (53% of their mean), as an offset and not a factor, though changes within a host were good to 28%."], "members": [{"member": "(+1/0)", "note": "It lies on site 2 of Ga's 2 kinds (6 O at a mean 2.00 Å in the crystal). Its own record has further notes. r²SCAN's rests on an extended curve.", "HSE06": 1.63, "DD-r²SCAN": 1.74, "HISS": 1.8, "r²SCAN": 1.38}, {"member": "(0/-1)", "note": "It lies on site 2 of Ga's 2 kinds (6 O at a mean 2.00 Å in the crystal). -1 is never the stable charge. Its own record has further notes. HSE06's, DD-r²SCAN's, HISS's and r²SCAN's rest on an extended curve.", "DD-r²SCAN": 4.09}, {"member": "(-1/-2)", "note": "It lies on site 2 of Ga's 2 kinds (6 O at a mean 2.00 Å in the crystal). -1 is never the stable charge. Its own record has further notes.", "HSE06": 2.17, "DD-r²SCAN": 2.36, "HISS": 2.42, "r²SCAN": 1.84}]}, {"quantity": "the classical barrier to capturing an electron, in eV, where the level is in the gap and the curves give one under 2.5", "methods_and_checks": ["DFT, in supercells of 120 to 224 sites, with the screened hybrid HSE06, r²SCAN with 1/ε∞ of exact exchange (DD-r²SCAN), the middle-range hybrid HISS and plain r²SCAN. Each has its own band edges and its own curves, along the line between the two charges' minima. A small v is a vacancy. These missed their lab check: half of 16 in HSE06 were 0.12 to 2.3 eV where the measured activation energy is under 0.09, so a high one doesn't show that the real capture is slow."], "members": [{"member": "(+1/0)", "note": "It lies on site 2 of Ga's 2 kinds (6 O at a mean 2.00 Å in the crystal). Its own record has further notes.", "HSE06": 0.16, "DD-r²SCAN": 0.46, "HISS": 0.41, "r²SCAN": 0.15}, {"member": "(0/-1)", "note": "It lies on site 2 of Ga's 2 kinds (6 O at a mean 2.00 Å in the crystal). -1 is never the stable charge. Its own record has further notes. HSE06's and r²SCAN's rest on an extended curve.", "DD-r²SCAN": 0.71, "HISS": 0.94}, {"member": "(-1/-2)", "note": "It lies on site 2 of Ga's 2 kinds (6 O at a mean 2.00 Å in the crystal). -1 is never the stable charge. Its own record has further notes.", "HSE06": 0.19, "DD-r²SCAN": 0.09, "HISS": 0.1, "r²SCAN": 0.26}]}, {"quantity": "the classical barrier to capturing a hole, in eV, where the level is in the gap and the curves give one under 2.5", "methods_and_checks": ["DFT, in supercells of 120 to 224 sites, with the screened hybrid HSE06, r²SCAN with 1/ε∞ of exact exchange (DD-r²SCAN), the middle-range hybrid HISS and plain r²SCAN. Each has its own band edges and its own curves, along the line between the two charges' minima. A small v is a vacancy. These missed their lab check: half of 16 in HSE06 were 0.12 to 2.3 eV where the measured activation energy is under 0.09, so a high one doesn't show that the real capture is slow."], "members": [{"member": "(+1/0)", "note": "It lies on site 2 of Ga's 2 kinds (6 O at a mean 2.00 Å in the crystal). Its own record has further notes. DD-r²SCAN's, HISS's and r²SCAN's rest on an extended curve.", "HSE06": 0.0, "DD-r²SCAN": 0.06, "HISS": 0.02, "r²SCAN": 0.07}, {"member": "(0/-1)", "note": "It lies on site 2 of Ga's 2 kinds (6 O at a mean 2.00 Å in the crystal). -1 is never the stable charge. Its own record has further notes.", "HSE06": 0.22, "HISS": 0.38, "r²SCAN": 0.03}, {"member": "(-1/-2)", "note": "It lies on site 2 of Ga's 2 kinds (6 O at a mean 2.00 Å in the crystal). -1 is never the stable charge. Its own record has further notes. HSE06's is not found, as the level stops moving."}], "agreement": {"margin": 0.03, "all methods": {"on_each_member's_sign": {"agree": 0, "disagree": 0, "too_close_to_tell": 2}, "on_each_pair's_order": {"agree": 0}}, "HISS against HSE06": {"on_each_member's_sign": {"disagree": 0}, "on_each_pair's_order": {"disagree": 0}, "mean_difference": 0.09, "mean_absolute_difference_as_percent_of_the_mean_size": 81.8, "mean_absolute_difference_in_changes_between_members_as_percent_of_their_mean_size": 63.6}, "r²SCAN against HSE06": {"on_each_member's_sign": {"agree": 0, "disagree": 0, "too_close_to_tell": 2}, "on_each_pair's_order": {"agree": 0}, "mean_difference": -0.06, "mean_absolute_difference_as_percent_of_the_mean_size": 118.2, "mean_absolute_difference_in_changes_between_members_as_percent_of_their_mean_size": 118.2}}}]}